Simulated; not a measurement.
{"subject": "Diffusion of one Ni adatom on Co(0001) under 1.5% of biaxial compression", "series": ["Adatoms on Co(0001) under 1.5% of biaxial compression, in which the adatom changes", "Ni adatoms on Co(0001), under strain, in which the biaxial strain changes"], "substrate": "The cell has Co₆₄ and one adatom, in 9.91 × 9.91 Å at 60°, and is 22.0 Å high. It was cut from the hcp crystal (a = 2.516 Å in RPBE, and r²SCAN+rVV10's c/a of 1.626), with close-packed rows along x, and its lowest 32 atoms are held. In RPBE the slab's moments of over 0.3 μB are all parallel. The clean slab was relaxed in each semilocal method, also from one random shake, which found nothing lower by over 0.02 eV. No other reconstruction was tried, whatever the real face does.", "method": {"RPBE": "Plane-wave PAW in the DFT code, with a cutoff of 420 eV (the middle of a smooth one), 3 × 3 k-points centred on Γ, Gaussian smearing of 0.15 eV extrapolated to zero, and a dipole correction. Spin is collinear, with a free moment. Each site and saddle is converged to 0.03 eV/Å on DFT's own forces, and each saddle's DFT curvature along its path is negative or nearly zero, unless a doubt says otherwise. Forces had an SCF tolerance of 1e-6 eV an atom, which is looser than the default. Each energy had the default, and the program's search for lower electronic states. In a magnetic slab that search keeps the order of the slab's moments.", "r²SCAN+rVV10": "Converged in the same way at its own lattice constant (-2.1%), with a cutoff of 510 eV. RPBE's points didn't give its barriers, so it had a search of its own, from those paths.", "search": "The learned potential PET-OMat-S v1.0.0, corrected to this case's 10 RPBE points, proposed the structures. From 6 unlike places it found 2 sites and traced 2 paths between sites, and 4 exchanges with one surface atom, of which DFT followed the lowest if it came within about 0.6 eV of the hops. Every energy here is DFT's, but which sites a saddle joins, and the stability of each point in other directions, rest on that corrected potential. An exchange that DFT didn't follow can still end far below the adatom's lowest site.", "left_out": "The energies have no zero-point or thermal part, and no spin–orbit coupling. The cell is neutral, and the surface has no defects but those named."}, "known_errors": ["No measurement on a strained, capped, alloyed or partly covered metal was compared. Against 87 measured barriers on flat faces, mostly of metals, r²SCAN+rVV10's median error is 26% (0.08 eV), more often too high than too low, which misses our mark of 20%. Between cases that share an adatom or a substrate and differ by over 0.1 eV, it has the right order in 169 of 186 pairs, with a mean error of 47% of the mean difference. The measurements have errors too, and those of different laboratories sometimes differ severalfold. On the 67 that all three have, the median errors are 25% in r²SCAN+rVV10, 26% in PBEsol and 19% in RPBE.", "Against 26 measured adsorption energies of metal atoms, nearly all on metals, r²SCAN+rVV10's median error is 26% (0.53 eV; always guessing the measured median gives 15%), and it binds too strongly in 21. That misses our mark of 10%.", "A harder search from other starts, begun on another potential, was made for 24 random cases of this sort. It changed none of 31 barriers by over 0.03 eV, and 2 more had a value in only one of the searches. Rearranged structures are only met by chance, and it met one over 0.1 eV below the usual search's lowest in 1 of those cases. In one its lowest site was 1.6 eV (20%) higher.", "In 15 random cases on flat metals, two more layers with a finer k-mesh and more vacuum changed barriers by a mean of 0.01 eV (2% of their mean size) and at most 0.03 eV, and adsorption energies by a mean of 0.04 eV (1% or less of their mean size) and at most 0.14 eV. In 1 case the larger cell gave no barrier. In one more the two cells' lowest sites were unlike structures, 2.8 eV apart.", "In 11 random cases on flat metals, a wider cell changed barriers by a mean of 0.01 eV (3% of their mean size) and at most 0.07 eV, and adsorption energies by a mean of 0.04 eV (1% of their mean size) and at most 0.11 eV. In one more the two cells' lowest sites were unlike structures, 1.1 eV apart."], "meanings": "An adsorption energy is from the clean slab and the free atom, and is negative where the atom binds. A barrier for hopping is the highest saddle on the lowest route that was found from the adatom's lowest site to a copy of it, less that site's energy. A structure counts as rearranged, and not as a site, if an atom of the slab has left its place, or if the adatom lies over 2 Å below where it would touch the slab from above (by covalent radii).", "energies_eV": {"barrier for hopping, in the easiest direction": {"RPBE": 0.131, "r²SCAN+rVV10": 0.047}, "adsorption energy": {"RPBE": -3.255, "r²SCAN+rVV10": -3.771}}, "rates_per_second": {"about": "At 25, 100, 250 and 400 °C, for crossing one copy of that saddle from the site that its barrier counts from, by transition-state theory with no tunnelling or recrossing. Every method takes RPBE's prefactors, which treat the adatom alone, on a held slab, as a quantum harmonic oscillator. The prefactors haven't been checked against measurements, and an error of 0.1 eV in a barrier changes a rate 49-fold at 25 °C and 5.6-fold at 400 °C.", "hopping, in the easiest direction": {"prefactor": "2.5e12, 2.5e12, 2.5e12, 2.5e12 (from vibrations of 3.0, 3.0 and 6.5 THz at the site, and 3.5 and 6.5 THz across the saddle)", "RPBE": "1.6e10, 4.3e10, 1.4e11, 2.6e11", "r²SCAN+rVV10": "4.1e11, 5.9e11, 8.9e11, 1.1e12"}}, "routes_in_RPBE": {"barrier for hopping, in the easiest direction": "Routes of this height span the whole plane. On the corrected potential one of them has 2 moves, of 1.4 and 1.4 Å, and advances by (-2.5, 0.0) Å."}, "sites_and_saddles_in_RPBE": {"lowest site": {"place": "an hcp hollow (above an atom of the second layer)", "nearest_neighbours_A": "1 Co at 2.31, 2 Co at 2.32", "height_over_the_clean_slab's_outermost_atom_A": 1.81, "most_displaced_atom_of_the_slab": "Co, by 0.05 Å", "adatom's_Bader_charge_e": -0.02, "adatom's_Hirshfeld_moment_muB_along_the_top_layer's": 0.93, "change_in_the_work_function_eV": -0.45, "atoms_around_the_adatom_A": "Ni 0.00 0.00 0.00; Co -1.28 -0.74 -1.78; Co 0.00 1.48 -1.78; Co 1.28 -0.74 -1.78; Co -2.47 1.43 -1.80; Co 0.00 -2.86 -1.80; Co 2.48 1.43 -1.80; Co 0.00 0.00 -3.78"}, "saddle of the hop": {"energy_over_the_lowest_site_eV": 0.131, "place": "a bridge", "nearest_neighbours_A": "2 Co at 2.27, 1 Co at 2.61", "height_over_the_clean_slab's_outermost_atom_A": 1.82, "most_displaced_atom_of_the_slab": "Co, by 0.11 Å", "adatom's_Bader_charge_e": -0.02, "adatom's_Hirshfeld_moment_muB_along_the_top_layer's": 0.93, "change_in_the_work_function_eV": -0.46, "adatom's_rough_share_of_the_motion_along_the_path": 0.95, "atoms_around_the_adatom_A": "Ni 0.00 0.00 0.00; Co -1.31 0.15 -1.85; Co 1.31 0.15 -1.85; Co 0.00 -1.96 -1.72; Co 0.00 2.26 -1.75; Co -2.48 -2.00 -1.82; Co 2.49 -2.01 -1.82; Co -2.48 2.30 -1.83; Co 2.49 2.30 -1.83; Co 0.00 0.87 -3.81; Co -3.73 0.15 -1.84; Co 3.73 0.15 -1.84"}, "other site 1": {"energy_over_the_lowest_site_eV": 0.107, "place": "an fcc hollow (above no atom of the second layer)", "nearest_neighbours_A": "3 Co at 2.33", "height_over_the_clean_slab's_outermost_atom_A": 1.85, "most_displaced_atom_of_the_slab": "Co, by 0.05 Å", "adatom's_Bader_charge_e": -0.02, "adatom's_Hirshfeld_moment_muB_along_the_top_layer's": 0.91, "change_in_the_work_function_eV": -0.46, "atoms_around_the_adatom_A": "Ni 0.00 0.00 0.00; Co 1.27 0.73 -1.81; Co -1.27 0.73 -1.81; Co 0.00 -1.46 -1.81; Co 0.00 2.86 -1.83; Co -2.48 -1.43 -1.83; Co 2.48 -1.43 -1.83; Co 0.00 1.43 -3.83; Co -1.24 -0.72 -3.83; Co 1.24 -0.72 -3.83"}}, "in_the_other_searches": {"r²SCAN+rVV10": {"lowest site": {"place": "an fcc hollow (above no atom of the second layer)", "nearest_neighbours_A": "3 Co at 2.29", "size_of_the_adatom's_moment_muB": 1.18}, "saddle of the easiest hop": {"place": "a bridge", "nearest_neighbours_A": "2 Co at 2.23, 1 Co at 2.59", "size_of_the_adatom's_moment_muB": 1.08}}}, "clean_surface": {"work_function_eV": {"RPBE": 4.82, "r²SCAN+rVV10": 5.18}, "top_layer's_d_band_centre_from_the_Fermi_level_eV": {"RPBE": {"Co": -1.39}}, "largest_Hirshfeld_moment_of_an_atom_muB": {"RPBE": 1.73, "r²SCAN+rVV10": 1.85}}, "free_atom": {"moment_muB": {"RPBE": 2.0, "r²SCAN+rVV10": 2.0}}, "run_times": ["r²SCAN+rVV10 relaxation of a bulk metal in the DFT code (2 atoms): 14 s on 8 vCPUs (AMD EPYC).", "r²SCAN+rVV10 relaxation of a clean slab (64 atoms): 323 s on 16 vCPUs (AMD EPYC).", "RPBE relaxation of a bulk metal in the DFT code (2 atoms): 13 s on 8 vCPUs (AMD EPYC).", "RPBE relaxation of a clean slab, 2 runs (64 atoms): 67 to 298 s each on 16 vCPUs (Intel Xeon).", "search for sites and paths on the learned potential PET-OMat-S v1.0.0 (65 atoms): 105 s on 8 vCPUs (AMD EPYC).", "RPBE single points that steer the search in the DFT code, 3 runs (65 atoms): 54 to 102 s each on 16 vCPUs (AMD EPYC, Intel Xeon).", "search for sites and paths on the learned potential PET-OMat-S v1.0.0, corrected to the DFT points so far, 4 runs (65 atoms): 87 to 175 s each on 8 vCPUs (AMD EPYC).", "RPBE points that settle a minimum, and its search for lower states, in the DFT code, 2 runs (65 atoms): 162 to 174 s each on 16 vCPUs (AMD EPYC).", "RPBE points that settle a saddle, and its search for lower states, in the DFT code (65 atoms): 1,104 s on 16 vCPUs (Intel Xeon).", "RPBE single point of a clean slab, with the search for lower states, in the DFT code (64 atoms): 170 s on 16 vCPUs (AMD EPYC).", "RPBE states of a free atom in the DFT code (1 atoms): 18 s on 8 vCPUs (AMD EPYC).", "RPBE single points for the adatom's vibrations in the DFT code, 2 runs (65 atoms): 176 to 335 s each on 16 vCPUs (AMD EPYC, AMD EPYC 9755).", "r²SCAN+rVV10 single point of a clean slab, with the search for lower states, in the DFT code (64 atoms): 349 s on 16 vCPUs (AMD EPYC).", "r²SCAN+rVV10 states of a free atom in the DFT code (1 atoms): 150 s on 8 vCPUs (AMD EPYC).", "r²SCAN+rVV10 points that settle a minimum, and its search for lower states, in the DFT code, 2 runs (65 atoms): 427 to 755 s each on 16 vCPUs (AMD EPYC, Intel Xeon).", "r²SCAN+rVV10 points that settle a saddle, and its search for lower states, in the DFT code (65 atoms): 809 s on 16 vCPUs (AMD EPYC).", "r²SCAN+rVV10 single points that steer the search in the DFT code (65 atoms): 293 s on 16 vCPUs (Intel Xeon 6975P-C)."]}